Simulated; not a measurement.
{"formula": "KNaNbOF5", "space_group": "P4/nmm", "property": "large polarons", "method": {"name": "r²SCAN, by Fröhlich's model and Feynman's solution of it, from the band masses, the Born charges and the vibrations at Γ", "program": "dft", "known_error": "In our tests on six simple semiconductors and halides, the electrons' coupling lay within 20% of the value that follows from measurements in five (listed by Devreese, arXiv:cond-mat/0004497) and was half of it in CuCl (whose measured phonon we took from memory), and holes, edges of d or f bands and compounds of Pb, Bi or Po weren't tested."}, "notes": ["Masses are in electron masses, at the polar phonons' energy from each band edge, and α is the Fröhlich coupling. The model leaves out short-range forces, which can trap a carrier whatever its α.", "The remaining notes are on the crystal's structure and ground state.", "In a wide-gap oxide of Ti, V, Nb, Ta, Mo or W, the gap in r²SCAN is typically 0 to 15% below the measured edge of absorption, by our tests."], "caution": "Some of these results are doubtful; see the notes after them.", "values": {"electron_frohlich_coupling": null, "electron_polaron_binding_meV": null, "electron_polaron_mass_m_e": null, "hole_frohlich_coupling": 21.5, "hole_polaron_binding_meV": null, "hole_polaron_mass_m_e": null, "mean_longitudinal_polar_phonon_meV": 43}, "structure": {"origin_choice": 2, "cell": {"a": 5.918, "c": 8.514}, "sites": [["K", "2a", 0.75, 0.25, 0], ["Na", "2c", 0.25, 0.25, 0.266], ["Nb", "2c", 0.25, 0.25, 0.736], ["O", "2c", 0.25, 0.25, 0.5336], ["F", "2c", 0.25, 0.25, 0.9905], ["F", "8j", 0.0191, 0.0191, 0.7751]], "relaxed_in": "r²SCAN", "starting_structure": "a calculated one from the Materials Project"}, "ground_state": {"method": "r²SCAN", "program": "dft", "energy_above_hull_meV_per_atom": 9, "magnetic_order": "none"}, "notes_on_the_results": {"notes": ["ε∞ is 2.04 and ε₀ is 5.38, and 1/ε∞ − 1/ε₀, as a mean over directions, is 0.304. The longitudinal polar modes that screen most lie between 18 and 78 meV. One mean stands for them only roughly.", "Electrons, at Γ: by our interpolation, one of their bands is flat, or curves the other way, in some direction, so no mass is given, and the model isn't applied.", "Holes, at X: the conductivity mass is 11, and α uses ⟨√m⟩² = 14, over 2 bands. Summed over the polar modes, α is 21.52, and with a mean phonon of 43 meV the length √(ħ/2mω) is 2.6 Å. The polaron is bound by 2210 meV, and its mass is 80000. With the band's anisotropy, the coupling adds to the polaron's mass, to first order, as α = 32.13 would in a round band. The bands' mixing, which is left out, would make the polaron heavier. By direction and band, the masses run from about 2.6 to 120 or more, so one mass stands for them only roughly. The polaron's binding and mass count as no value, since so strongly coupled a carrier may well trap itself and hop, which a large polaron's model doesn't describe. Many carriers would lie further from the edge than the band was followed, so the conductivity mass and the polaron's mass are rough.", "Each band within 0.12 eV of an edge is calculated out to 0.4 Å⁻¹ from it, and interpolated smoothly between the calculated directions. The conductivity mass is from the carriers' mean squared speed in those bands, by Boltzmann's weights. Their kT is set to two fifths of the phonons' energy, so that a parabolic band's current would be carried at that energy.", "For the coupling and the range of masses, a band is taken as a parabola in each direction, which understates α and the polaron's mass where it flattens further out. Where it doesn't reach the phonons' energy, the parabola is fitted where it comes nearest to that, and is rough. In the coupling, a split-off band counts by its Boltzmann factor at 300 K, or is left out if it's over 0.04 eV away and flat in some direction. A polaron's mass is the conductivity mass times the factor that Feynman's whole solution gives for the ellipsoid that best fits its band.", "The lowest vibration at Γ, at 23 cm⁻¹, is too near zero to tell whether the crystal would distort."]}, "run_times": {"this_property": ["r²SCAN DFPT Γ-point phonons, permittivity and Born charges with their ground state (18 atoms, 36 k-points, further k-points of its own for the field's response): 17 s on 16 vCPUs (AMD EPYC).", "r²SCAN single point with band energies, 2 runs (18 atoms, 36 k-points): 8 s (bands at 56 k-points) and 12 s (bands at 49 k-points) on 16 vCPUs.", "Together these used 9.9 vCPU-minutes."]}}